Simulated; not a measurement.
{"formula": "Y3PtGe3", "space_group": "C2/m", "property": "plasma frequency and Fermi velocity", "method": {"name": "r²SCAN", "program": "The DFT code and BoltzTraP2 26.3.1", "known_error": "In our tests on 28 metals, its plasma frequencies missed the measured ones by 13% in the median and were mostly too high, most of all in the magnets Fe and FeSn, at 1.7 and 2.6 times the measured."}, "notes": ["BoltzTraP2 interpolated the bands from 4591 irreducible k-points. The sums over the Fermi surface are at 300 K, without spin–orbit coupling. The plasma frequency is Drude's, unscreened. All electrons are taken to have one mean free path λ, which isn't calculated. Correlations that make electrons heavier are left out."], "values": {"plasma_frequency_eV": 2.55, "rms_fermi_velocity_1e5_m_per_s": 3.34, "resistivity_times_mean_free_path_1e-16_ohm_m2": 26.8, "lowest_plasma_frequency_eV": 2.2, "highest_plasma_frequency_eV": 2.88, "resistivity_times_mean_free_path_along_best_axis_1e-16_ohm_m2": 20.7, "resistivity_times_mean_free_path_along_worst_axis_1e-16_ohm_m2": 34.3}, "structure": {"cell": {"a": 10.58, "b": 4.307, "c": 14.005, "beta": 110.15}, "sites": [["Y", "4i", 0.0351, 0, 0.3794], ["Y", "4i", 0.101, 0, 0.9239], ["Y", "4i", 0.2445, 0, 0.2279], ["Pt", "4i", 0.2481, 0, 0.6118], ["Ge", "4i", 0.3659, 0, 0.4611], ["Ge", "4i", 0.3775, 0, 0.9245], ["Ge", "4i", 0.4676, 0, 0.7701]], "relaxed_in": "r²SCAN", "starting_structure": "a calculated one from the Alexandria database"}, "ground_state": {"method": "r²SCAN", "program": "dft", "energy_above_hull_meV_per_atom": 13, "magnetic_order": "none"}, "notes_on_the_results": {"notes": ["The plasma frequency is 2.88 eV at 12° from a, 2.53 along b and 2.20 at 12° from the normal to the ab plane, with a root mean square of 2.55. On their own k-mesh, these sums have 0.48 states per eV and atom at the Fermi level.", "The resistivity times λ is 20.7 × 10⁻¹⁶ Ω m² at 9° from a, 29.1 along b and 34.3 at 9° from the normal to the ab plane, with a harmonic mean of 26.8."]}, "run_times": {"this_property": ["r²SCAN single point with band energies, 13 runs (14 atoms, 144 k-points): from 16 s (bands at 82 k-points) to 72 s (bands at 1,148 k-points) on 16 vCPUs (AMD EPYC), summing to 10 min.", "BoltzTraP2, band interpolation and Boltzmann transport, 4 runs (14 atoms): from 2 s (6 bands, 82 irreducible k-points) to 14 s (7 bands, 1,710 irreducible k-points) on 4 vCPUs (AMD EPYC), summing to 22 s.", "BoltzTraP2, band interpolation and Boltzmann transport (14 atoms, 7 bands, 4,591 irreducible k-points): 48 s on 32 vCPUs (AMD EPYC).", "Together these used 3.2 vCPU-hours."]}}